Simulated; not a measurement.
{"formula": "MgAgAu", "space_group": "Cmcm", "property": "relaxed structure and formation energy", "method": {"name": "r²SCAN", "program": "dft", "known_error": "On alloys and other crystals with few anions or none in our tests, it missed measured formation enthalpies by 0.05 eV per atom and volumes by 1.5% on average. Its competing phases and elements may have used any of our builds. Put on one zero, their energies agreed within 0.13 meV per atom in nine of ten, but about one magnetic run in fifty ended in another state."}, "notes": ["A learned potential took the relaxation's first steps, and DFT finished it. No distortion of lower symmetry was looked for, except any that an order of spins or orbitals brings, so the crystal may be unstable against one.", "The values with spin–orbit coupling rest on a further run, with no atom moved. All the others leave it out.", "The hull is built from a list of measured and predicted phases of these elements, in the same method. Most of those were relaxed by a learned potential and then loosely by DFT, which in a few left the potential's cell as it was.", "In our tests the cohesive energies of 22 transition metals missed by 0.4 eV per atom on average, and a compound carries its elements' errors in proportion.", "The states at the Fermi level are averaged over about 0.1 eV.", "The formation energy is relative to hcp Mg, fcc Ag and fcc Au.", "Our list of phases has no other structure of this formula, so none was compared."], "values": {"formation_energy_eV_per_atom": -0.372, "energy_above_hull_meV_per_atom": 35, "cohesive_energy_eV_per_atom": 3.04, "band_gap_eV": 0.0, "states_at_fermi_level_per_eV_per_atom": 0.24, "unenhanced_sommerfeld_coefficient_mJ_per_K2_per_mol_of_atoms": 0.57, "density_g_per_cm3": 10.51, "volume_Å3_per_atom": 17.33, "magnetic_order": "none", "formation_energy_with_spin_orbit_eV_per_atom": -0.381, "band_gap_with_spin_orbit_eV": 0.0, "states_at_fermi_level_with_spin_orbit_per_eV_per_atom": 0.24, "dimensions_of_bonding": 3, "is_polar": false, "nearest_neighbours_Å": {"Ag–Ag": 2.84, "Mg–Au": 2.84}, "neighbours": {"Mg": "6 Au (4 at 2.84 and 2 at 2.88 Å), 4 Ag (2 at 2.85 and 2 at 2.97 Å) and 2 Mg at 3.09 Å [cuboctahedron]", "Ag": "4 Ag at 2.84 Å, 4 Mg (2 at 2.85 and 2 at 2.97 Å) and 4 Au (2 at 2.92 and 2 at 3.06 Å) [cuboctahedron]", "Au": "6 Mg (4 at 2.84 and 2 at 2.88 Å), 4 Ag (2 at 2.92 and 2 at 3.06 Å) and 2 Au at 2.94 Å [cuboctahedron]"}, "lowest_mixture_of_other_formulas": [{"formula": "MgAu", "space_group": "Pm-3m", "share_of_atoms": 0.667, "formation_energy_eV_per_atom": -0.61, "structure_is_from": "the Materials Project"}, {"formula": "Ag", "share_of_atoms": 0.333}], "energy_above_that_mixture_meV_per_atom": 35}, "structure": {"cell": {"a": 3.813, "b": 12.98, "c": 4.202}, "sites": [["Mg", "4c", 0, 0.0873, 0.25], ["Ag", "4c", 0, 0.7509, 0.25], ["Au", "4c", 0, 0.4209, 0.25]], "relaxed_in": "r²SCAN", "before_relaxation": {"source": "a calculated one from the Alexandria database", "space_group": "Cmcm", "cell": {"a": 3.539, "b": 13.637, "c": 4.474}, "sites": [["Mg", "4c", 0, 0.0883, 0.25], ["Ag", "4c", 0, 0.7554, 0.25], ["Au", "4c", 0, 0.4252, 0.25]]}}, "notes_on_the_results": {"notes": ["No lower state came from starting with parallel spins."]}, "run_times": {"relaxation_and_ground_state": ["The learned potential PET-MAD, first guess at the structure, which DFT may not use (6 atoms): 16 s on 4 vCPUs (AMD EPYC).", "r²SCAN single point, 5 runs (6 atoms): from 7 s (288 k-points, spin-polarised, light settings) to 17 s (900 k-points) on 4 vCPUs (AMD EPYC), summing to 53 s.", "r²SCAN relaxation (6 atoms, 400 k-points, 6 steps): 17 s on 4 vCPUs (AMD EPYC).", "r²SCAN relaxation (6 atoms, 900 k-points, 5 steps): 14 s on 16 vCPUs (AMD EPYC).", "r²SCAN single point with band energies (6 atoms, 400 k-points, bands at 351 k-points): 8 s on 16 vCPUs (AMD EPYC).", "r²SCAN single point with density of states (6 atoms, 300 k-points, 2,400-point k-mesh for the density of states): 9 s on 16 vCPUs (AMD EPYC).", "r²SCAN+SOC single point with density of states (6 atoms, 300 k-points, 2,400-point k-mesh for the density of states): 26 s on 16 vCPUs (AMD EPYC).", "Together these used 21 vCPU-minutes."]}}